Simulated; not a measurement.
{"formula": "MgIn8", "space_group": "I4/mmm", "property": "plasma frequency and Fermi velocity", "method": {"name": "r²SCAN", "program": "The DFT code and BoltzTraP2 26.3.1", "known_error": "In our tests on 28 metals, its plasma frequencies missed the measured ones by 13% in the median and were mostly too high, most of all in the magnets Fe and FeSn, at 1.7 and 2.6 times the measured."}, "notes": ["BoltzTraP2 interpolated the bands from 12390 irreducible k-points. The sums over the Fermi surface are at 300 K, without spin–orbit coupling. The plasma frequency is Drude's, unscreened. All electrons are taken to have one mean free path λ, which isn't calculated. Correlations that make electrons heavier are left out."], "structure": {"cell": {"a": 9.894, "c": 4.666}, "sites": [["Mg", "2a", 0, 0, 0], ["In", "8h", 0.3359, 0.3359, 0], ["In", "8i", 0.3305, 0, 0]], "relaxed_in": "r²SCAN", "starting_structure": "a calculated one from the Alexandria database"}, "values": {"plasma_frequency_eV": 7.79, "rms_fermi_velocity_1e5_m_per_s": 12.2, "resistivity_times_mean_free_path_1e-16_ohm_m2": 10.5, "lowest_plasma_frequency_eV": 7.74, "highest_plasma_frequency_eV": 7.89, "resistivity_times_mean_free_path_along_best_axis_1e-16_ohm_m2": 10.2, "resistivity_times_mean_free_path_along_worst_axis_1e-16_ohm_m2": 10.7}, "ground_state": {"method": "r²SCAN", "program": "dft", "energy_above_hull_meV_per_atom": 24, "magnetic_order": "none"}, "notes_on_the_results": {"notes": ["The plasma frequency is 7.74 eV in the ab plane and 7.89 along c, with a root mean square of 7.79. On their own k-mesh, these sums have 0.40 states per eV and atom at the Fermi level.", "The resistivity times λ is 10.7 × 10⁻¹⁶ Ω m² in the ab plane and 10.2 along c, with a harmonic mean of 10.5."]}, "run_times": {"this_property": ["r²SCAN single point with band energies (9 atoms, 192 k-points, bands at 42 k-points): 17 s on 4 vCPUs (AMD EPYC).", "r²SCAN single point with band energies, 18 runs (9 atoms, 192 k-points): from 8 s (bands at 110 k-points) to 86 s (bands at 2,065 k-points) on 16 vCPUs (AMD EPYC), summing to 11 min.", "BoltzTraP2, band interpolation and Boltzmann transport, 5 runs (9 atoms, 9 bands): from 16 s (42 irreducible k-points) to 40 s (1,595 irreducible k-points) on 4 vCPUs, summing to 2.0 min.", "BoltzTraP2, band interpolation and Boltzmann transport, 2 runs (9 atoms, 9 bands): 90 s (4,305 irreducible k-points) and 21 min (12,390 irreducible k-points) on 32 vCPUs (Intel Xeon).", "Together these used 15 vCPU-hours."]}}